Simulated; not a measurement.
{"material": "amorphous SiO₂/largely crystalline HfO₂ with an oxide layer of Zr, at 3.6×10¹⁴ cations/cm²", "family": "thinner and thicker dipole layers between amorphous silica and largely crystalline hafnia", "design": {"dopant": "Zr", "codopant": null, "share": 50, "cations": 4}, "added_cations_1e14_per_cm2": {"Zr": 3.63}, "method": "Learned potentials made this structure. NEP89 quenched the two films, and PET-MAD relaxed them, and then, with every mass set to 25 u, melted the middle of the stack at 5000 K, held it at 3200 K for 4.5 ps, cooled it to 1400 K in 9 ps and then to 100 K, and relaxed it. r²SCAN at 500 eV (PAW, Γ point, dipole correction) then relaxed it for up to 12 steps, towards 0.12 eV/Å. Atoms tagged 0 stayed where the potentials put them, and those tagged 2 moved as one body. The undoped stacks' and crystalline oxides' values were calculated beforehand in the DFT code, with the same PAW files. A threshold shift is the vacuum step of a blank, which is the same stack with a layer of HfO₂, less this stack's. The blank's layer has as many cations as this one. What HSE06 adds to the blank is taken from a blank with eight. No cell was tested for whether bonds still join the silica to the hafnia.", "check_against_measurements": "At this dose the method failed its check. With La, Al and Y, mean shifts from the blank were 0.165 V off, where predicting no shift gives 0.166, though the three came out in the measured order. From the stack with no layer, which wasn't the check's zero, they were 0.05 V off. The measured values were interpolated or scaled from other doses, and the other elements and quantities are unchecked at this one. No measured shift was compared for Zr.", "limits": "There is no silicon channel, gate metal or fixed charge, and the layer was put at the interface by hand. The potentials have no explicit long-range electrostatics. PET-MAD's energies favour large dipoles more than r²SCAN's do, so it probably exaggerates differences between layers. The slab's free faces can set its gap. The melt's height is fixed by an assumed volume for each oxide, which the added thickness mostly repeats.", "note": "This is one small glass. Its step scatters from glass to glass by 0.6 to 1.2 V, depending on the layer, so only the mean of many is a prediction. A state's shares are as the DFT code divides it among the atoms, and another division would give other shares.", "zero_of_the_shifts": "The blank only adds HfO₂ to HfO₂, which should shift nothing, yet its vacuum step lies 0.21 ± 0.05 V from that of the stack with no layer, for an unknown cause. So the zero of these shifts is unsure by about that much, and those from the blank were mostly more negative than the measured ones. This layer's mean shift is negative from the blank and positive from the stack with no layer, so the calculation doesn't show which way it moves a threshold.", "threshold_shift_of_all_cells_V": {"mean": -0.005, "standard_error": 0.066, "cells": 126, "mean_from_the_stack_with_no_layer": 0.207}, "r2SCAN": {"vacuum_step_hafnia_less_silica_eV": -2.047, "slab_gap_eV": 4.417, "highest_filled_state_shares": {"O": 0.95, "Si": 0.0, "Hf": 0.05, "Zr": 0.0}, "lowest_empty_state_shares": {"O": 0.37, "Si": 0.0, "Hf": 0.37, "Zr": 0.27}, "threshold_shift_V": -0.269, "largest_force_left_eV_per_angstrom": 0.062, "dopants": {"Zr": {"effective_coordination_number": 5.38, "oxygen_bond_angstrom": 2.087, "share_of_its_oxygens_on_Si": 0.26, "share_of_its_oxygens_on_Hf": 0.74}}, "Si_O_Si_bridges": 43, "oxygens_on_one_Si": 10, "O_O_bonds": 0}, "structure_from_the_learned_potentials": {"cell_angstrom": [10.5, 10.5, 28.0], "elements": "O O Si O Si O O O O O Si Si O O O O O O O Si O O Si O O O O O Si O O O O Si O Si O Si O O Si O O O Si O O O Si O Si Si Si Si Si O O O O O O O O O Si Si Si Si O Si O Si Hf O O O Hf Hf O O O O O O Hf Hf O O O O O O O O O O O O O O O Hf Hf O O Hf Hf O O Hf Hf O O O Hf O O Hf Hf Hf O Hf O O O O O Hf O O Hf Hf O Hf O O O O Hf Hf O O Hf Hf O Zr Zr O O Zr O O Zr O O O", "tags": "000100110111100000111011001101010000010101100100101111111100111110000000112212212121222121111221222222112111122221221122112121122211211112121112111111111111", "positions_angstrom": [[3.497, 2.172, 6.266], [4.709, 10.22, 8.593], [0.591, 2.062, 8.628], [7.588, 2.479, 9.72], [2.102, 1.363, 6.276], [1.678, 7.81, 5.168], [0.904, 2.159, 10.23], [4.46, 2.448, 14.509], [9.574, 1.588, 8.284], [9.005, 0.102, 10.153], [5.785, 5.06, 9.828], [8.134, 3.038, 13.325], [5.816, 3.829, 10.865], [1.025, 2.388, 5.611], [9.637, 4.157, 6.359], [4.038, 8.484, 5.82], [7.383, 0.137, 8.235], [5.687, 0.768, 6.426], [4.968, 7.934, 10.886], [5.964, 2.011, 14.905], [6.8, 6.27, 10.151], [10.448, 8.305, 8.901], [4.494, 1.003, 9.554], [10.092, 9.432, 13.94], [1.365, 6.654, 7.549], [8.922, 6.267, 7.98], [8.187, 8.197, 9.739], [2.408, 7.715, 9.822], [2.509, 8.99, 5.926], [9.208, 5.872, 10.61], [2.26, 10.498, 5.401], [3.086, 0.921, 10.296], [4.19, 7.248, 8.197], [8.236, 1.189, 9.103], [9.948, 6.637, 5.634], [6.011, 10.142, 7.568], [7.526, 5.428, 5.939], [3.968, 7.201, 9.803], [5.747, 3.474, 6.341], [5.759, 8.576, 13.344], [4.978, 2.168, 6.881], [8.243, 4.485, 12.667], [4.686, 7.329, 15.588], [4.911, 2.234, 8.524], [9.001, 5.64, 6.488], [7.547, 7.092, 12.358], [5.216, 6.1, 6.301], [1.629, 1.094, 7.825], [2.017, 1.61, 11.307], [0.963, 3.523, 7.988], [5.938, 7.443, 12.187], [8.297, 6.603, 9.474], [6.538, 2.404, 10.954], [3.004, 2.962, 13.904], [8.706, 5.953, 12.174], [4.262, 5.586, 9.972], [7.114, 3.108, 14.59], [2.808, 2.682, 12.282], [6.573, 4.87, 8.394], [2.074, 9.091, 7.479], [10.342, 8.641, 11.402], [5.577, 1.134, 10.749], [1.291, 0.595, 12.335], [2.829, 2.545, 17.186], [9.529, 9.047, 10.08], [6.244, 4.941, 6.787], [4.938, 7.596, 6.829], [1.471, 7.997, 8.474], [6.199, 8.6, 7.101], [1.042, 6.544, 5.95], [1.518, 5.007, 5.666], [0.704, 3.779, 6.386], [9.744, 8.833, 15.882], [4.524, 5.3, 19.18], [6.26, 6.668, 21.016], [9.76, 4.145, 20.827], [6.269, 4.014, 18.76], [8.01, 5.552, 21.309], [8.006, 9.432, 22.762], [7.711, 0.024, 18.958], [6.26, 4.143, 20.825], [1.156, 0.161, 19.104], [2.76, 6.667, 21.018], [8.169, 10.173, 16.062], [4.509, 5.553, 21.308], [1.008, 0.305, 21.294], [8.013, 6.993, 22.829], [7.838, 2.783, 18.723], [9.759, 1.424, 21.008], [4.645, 2.8, 18.822], [9.979, 6.292, 13.08], [6.2, 5.128, 17.058], [4.344, 8.066, 18.725], [4.507, 9.432, 22.766], [4.51, 6.992, 22.832], [1.04, 2.85, 18.881], [6.257, 9.396, 20.813], [4.508, 4.179, 22.778], [9.76, 6.67, 21.007], [4.508, 1.737, 22.823], [9.76, 9.398, 20.811], [6.26, 8.142, 22.399], [0.861, 6.381, 17.173], [4.526, 0.115, 19.189], [2.76, 9.393, 20.812], [7.966, 1.176, 17.382], [9.737, 3.802, 18.69], [0.959, 5.306, 19.057], [2.868, 0.012, 17.123], [1.009, 5.553, 21.307], [9.76, 8.14, 22.394], [1.01, 4.179, 22.779], [1.009, 1.736, 22.825], [2.822, 5.473, 17.142], [2.76, 8.142, 22.399], [2.759, 1.419, 21.007], [5.16, 6.108, 12.735], [4.412, 1.262, 17.508], [9.76, 2.886, 22.406], [6.259, 2.885, 22.405], [0.387, 0.06, 16.035], [1.189, 1.308, 17.465], [8.008, 4.178, 22.781], [7.942, 7.665, 15.454], [2.758, 4.143, 20.823], [1.681, 7.891, 18.027], [2.489, 7.502, 13.112], [4.508, 0.303, 21.293], [1.005, 6.991, 22.829], [6.259, 1.42, 21.01], [0.561, 7.887, 13.066], [2.753, 4.013, 18.663], [8.009, 1.736, 22.827], [2.686, 9.313, 18.741], [8.036, 5.316, 19.087], [1.835, 2.114, 14.665], [0.652, 7.377, 15.365], [1.008, 9.431, 22.765], [3.749, 6.375, 14.019], [8.009, 0.306, 21.293], [6.132, 2.048, 16.595], [5.626, 10.005, 16.938], [6.109, 9.205, 18.743], [2.759, 2.885, 22.403], [2.99, 4.558, 14.176], [8.07, 6.312, 17.081], [0.333, 0.9, 14.056], [6.65, 7.529, 17.882], [9.742, 2.072, 17.304], [6.399, 9.109, 15.155], [9.481, 2.285, 13.758], [9.599, 7.569, 17.52], [4.659, 6.528, 17.46], [9.721, 4.972, 17.011], [6.201, 0.502, 14.454], [7.339, 2.091, 12.287]]}, "structure_after_r2SCAN": {"cell_angstrom": [10.5, 10.5, 28.0], "elements": "O O Si O Si O O O O O Si Si O O O O O O O Si O O Si O O O O O Si O O O O Si O Si O Si O O Si O O O Si O O O Si O Si Si Si Si Si O O O O O O O O O Si Si Si Si O Si O Si Hf O O O Hf Hf O O O O O O Hf Hf O O O O O O O O O O O O O O O Hf Hf O O Hf Hf O O Hf Hf O O O Hf O O Hf Hf Hf O Hf O O O O O Hf O O Hf Hf O Hf O O O O Hf Hf O O Hf Hf O Zr Zr O O Zr O O Zr O O O", "tags": "000100110111100000111011001101010000010101100100101111111100111110000000112212212121222121111221222222112111122221221122112121122211211112121112111111111111", "positions_angstrom": [[3.497, 2.172, 6.266], [4.709, 10.22, 8.593], [0.591, 2.062, 8.628], [7.606, 2.493, 9.719], [2.102, 1.363, 6.276], [1.678, 7.81, 5.168], [0.875, 2.194, 10.22], [4.087, 2.976, 14.592], [9.574, 1.588, 8.284], [8.98, 0.135, 10.161], [5.783, 5.106, 9.824], [7.89, 3.355, 13.312], [5.762, 3.837, 10.817], [1.025, 2.388, 5.611], [9.637, 4.157, 6.359], [4.038, 8.484, 5.82], [7.383, 0.137, 8.235], [5.687, 0.768, 6.426], [4.909, 8.065, 10.866], [5.577, 2.46, 14.896], [6.816, 6.292, 10.13], [10.448, 8.305, 8.901], [4.493, 1.011, 9.564], [9.693, 9.886, 13.91], [1.365, 6.654, 7.549], [8.922, 6.267, 7.98], [8.138, 8.269, 9.613], [2.396, 7.738, 9.817], [2.509, 8.99, 5.926], [9.184, 6.094, 10.693], [2.26, 10.498, 5.401], [3.113, 1.037, 10.382], [4.19, 7.248, 8.197], [8.236, 1.189, 9.103], [9.948, 6.637, 5.634], [6.011, 10.142, 7.568], [7.526, 5.428, 5.939], [3.954, 7.254, 9.8], [5.747, 3.474, 6.341], [5.556, 8.962, 13.343], [4.978, 2.168, 6.881], [7.942, 4.781, 12.614], [4.209, 7.939, 15.61], [4.911, 2.234, 8.524], [9.001, 5.64, 6.488], [7.331, 7.37, 12.332], [5.216, 6.1, 6.301], [1.629, 1.094, 7.825], [1.978, 1.733, 11.33], [0.963, 3.523, 7.988], [5.738, 7.742, 12.282], [8.288, 6.664, 9.451], [6.523, 2.434, 10.92], [2.666, 3.373, 13.844], [8.508, 6.234, 12.189], [4.275, 5.66, 10.031], [6.803, 3.44, 14.522], [2.641, 2.933, 12.254], [6.573, 4.87, 8.394], [2.074, 9.091, 7.479], [10.194, 8.737, 11.42], [5.62, 1.119, 10.726], [1.208, 0.793, 12.402], [2.238, 3.238, 17.186], [9.48, 9.079, 10.028], [6.244, 4.941, 6.787], [4.938, 7.596, 6.829], [1.471, 7.997, 8.474], [6.199, 8.6, 7.101], [1.042, 6.544, 5.95], [1.518, 5.007, 5.666], [0.704, 3.779, 6.386], [9.205, 9.459, 15.85], [3.942, 6.003, 19.205], [5.661, 7.407, 21.032], [9.161, 4.884, 20.842], [5.713, 4.718, 18.793], [7.411, 6.291, 21.324], [7.406, 10.171, 22.778], [7.126, 0.754, 19.008], [5.661, 4.882, 20.84], [0.574, 0.856, 19.103], [2.16, 7.406, 21.033], [7.609, 10.741, 16.165], [3.91, 6.292, 21.324], [0.409, 1.044, 21.31], [7.414, 7.732, 22.844], [7.28, 3.493, 18.711], [9.16, 2.163, 21.024], [4.104, 3.506, 18.747], [9.688, 6.59, 13.218], [5.64, 5.847, 17.112], [3.797, 8.778, 18.806], [3.908, 10.172, 22.782], [3.91, 7.731, 22.847], [0.479, 3.541, 18.904], [5.658, 10.135, 20.828], [3.909, 4.918, 22.793], [9.161, 7.409, 21.022], [3.908, 2.476, 22.838], [9.161, 10.138, 20.826], [5.661, 8.881, 22.414], [0.324, 7.048, 17.222], [3.933, 0.867, 19.18], [2.16, 10.132, 20.828], [7.47, 1.829, 17.405], [9.179, 4.479, 18.723], [0.4, 6.003, 19.091], [2.295, 0.698, 17.125], [0.409, 6.292, 21.323], [9.161, 8.879, 22.409], [0.411, 4.918, 22.795], [0.41, 2.475, 22.841], [2.286, 6.124, 17.138], [2.16, 8.881, 22.415], [2.159, 2.158, 21.022], [4.908, 6.478, 12.918], [3.85, 1.957, 17.437], [9.16, 3.625, 22.422], [5.66, 3.624, 22.42], [-0.168, 0.684, 16.031], [0.624, 1.989, 17.458], [7.409, 4.918, 22.796], [7.462, 8.239, 15.463], [2.158, 4.882, 20.839], [1.217, 8.56, 18.01], [2.166, 7.887, 13.213], [3.908, 1.042, 21.308], [0.405, 7.73, 22.844], [5.66, 2.159, 21.026], [0.223, 8.227, 13.22], [2.196, 4.69, 18.67], [7.41, 2.476, 22.842], [2.128, 10.032, 18.758], [7.446, 6.046, 19.13], [1.528, 2.522, 14.625], [0.158, 7.961, 15.413], [0.409, 10.17, 22.78], [3.41, 6.758, 14.088], [7.41, 1.045, 21.309], [5.687, 2.611, 16.575], [4.992, 10.655, 16.944], [5.524, 9.941, 18.747], [2.16, 3.624, 22.418], [2.571, 4.969, 14.057], [7.528, 7.0, 17.152], [0.072, 1.291, 13.993], [6.088, 8.294, 17.831], [9.204, 2.767, 17.322], [5.857, 9.594, 15.212], [9.281, 2.752, 13.823], [9.092, 8.255, 17.539], [4.086, 7.252, 17.524], [9.154, 5.651, 17.068], [5.692, 0.945, 14.434], [7.282, 2.256, 12.304]]}, "run_times": ["melt and quench of 2 cells with the learned potential PET-MAD, 64 runs (156 atoms): 1,876 to 5,556 s each on 4 vCPUs (AMD EPYC, Intel Xeon).", "r²SCAN relaxation, 128 runs (156 atoms): 100 to 693 s each on 16 vCPUs (AMD EPYC, Intel Xeon).", "HSE06 single point, 4 runs (156 atoms): 367 to 879 s each on 16 vCPUs (AMD EPYC, Intel Xeon)."]}